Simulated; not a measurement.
{"formula": "Fe2MnGa", "space_group": "P4/mmm", "property": "magnetic moments under pressure", "method": {"name": "r²SCAN, from cells of slightly less and more volume with the shape and atoms relaxed, at 0 K", "program": "dft", "known_error": "In our tests of r²SCAN on three strongly magnetic metals, the net moment's fall with pressure was within 12% of the measured one in two of them, but three times too small in YFe₂, and in 29 crystals whose d ln m/d ln V was 1 or more, another meta-GGA found no magnetic order in half, and typically differed by a factor of two in the rest."}, "notes": ["The remaining notes are on the crystal's structure and ground state.", "r²SCAN puts the magnetic metals Cr, Fe and Co too low in energy beside many of their compounds, so one that has been made can seem unstable, most of all where that element is among its competing phases.", "r²SCAN can give a metal moments that are too large, or that the real one lacks, and can choose the wrong order."], "caution": "Some of these results are doubtful; see the notes after them.", "values": {"log_moment_slope_with_log_volume": 0.52, "hydrostatic_bulk_modulus_GPa": 154}, "structure": {"cell": {"a": 3.588, "c": 3.919}, "sites": [["Fe", "2e", 0, 0.5, 0.5], ["Mn", "1a", 0, 0, 0], ["Ga", "1c", 0.5, 0.5, 0]], "relaxed_in": "r²SCAN", "starting_structure": "a calculated one from the Open Quantum Materials Database"}, "ground_state": {"method": "r²SCAN", "program": "dft", "energy_above_hull_meV_per_atom": 30, "magnetic_order": "ferromagnetic"}, "notes_on_the_results": {"notes": ["With 2% less and more volume (steps of 0.02 in ln V), and the shape and atoms relaxed, in the same magnetic order, the pressure changes by +3.18 and −2.97 GPa, which is a bulk modulus of 154 GPa. Each 1% of volume changes a by 0.35% and c by 0.30%.", "The integral of the spin density's size, which is 2.26 μB per atom, changes by −1.09% when squeezed and by +1.00% when stretched, so d ln m/d ln V is 0.52. The net moment changes by −0.065 and +0.050 μB per formula unit.", "Its elastic constants didn't settle whether the structure is mechanically stable, and these results are for it with its symmetry kept."]}, "run_times": {"this_property": ["r²SCAN relaxation in a fixed cell, 5 runs (4 atoms, 4,056 k-points, spin-polarised, 1 step): 11 to 23 s each on 16 vCPUs (AMD EPYC), summing to 82 s."]}}